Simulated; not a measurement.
{"formula": "Nb3AlB4", "space_group": "Pmmm", "property": "optical response and colour of a metal", "method": {"name": "r²SCAN", "program": "dft", "known_error": "In our tests on 21 metals, its reflectance near 633 nm missed the measured one by 4 percentage points in the median, but by 19 to 28 in copper, TiN and AuAl₂, and in an earlier test by 38 in VN."}, "notes": ["The spectrum is that of independent particles, without local fields or spin–orbit coupling. The free electrons' damping isn't calculated, but taken as 0.1 eV. The transitions between bands are smeared by 0.1 eV, and their lifetimes, which would smooth peaks and dips, are left out.", "A reflectance is a flat surface's at normal incidence, and the colour is that of its mirror reflection in daylight. They and ε are means over polarisations. The film is free-standing and has that mean ε, and the sunlight is AM1.5G. The sphere is far smaller than the wavelength, and a value for a range is a mean over photon energy. The dip is the lowest clear local minimum from 390 to 750 nm, and its place is only rough.", "The lowest plasmon is taken as the first energy at which ε₁ rises through zero with an ε₂ under 2, or under 5 if that zero is sharp. The strongest peak of energy loss can lie far higher. Over 8 eV ε₁ often grazes zero, so the plasmon can be many eV wide, and another zero could have counted. Its energy hasn't been tested against measurement."], "values": {"unscreened_plasma_energy_of_free_electrons_eV": 4.54, "least_unscreened_plasma_energy_over_polarisations_eV": 2.98, "polarisation_of_plasmon_and_onset": "along a", "lowest_plasmon_eV": 21.9, "interband_onset_eV": null, "reflectance_percent": {"450 nm": 55, "550 nm": 51, "633 nm": 52, "650 nm": 53}, "permittivity_at_633_nm": {"ε1": 5.5, "ε2": 22}, "dip_in_reflectance": {"wavelength_nm": 570, "reflectance_percent": 50}, "interband_ε2": {"0.5 eV": 41, "0.75 eV": 36, "1 eV": 28, "1.25 eV": 20, "1.5 eV": 23, "2 eV": 21, "3 eV": 17, "5 eV": 10}, "colour_CIELAB": {"L*": 77, "a*": 1, "b*": -3, "C*": 3}, "sunlight_absorbed_by_an_opaque_piece_percent": 44, "daylight_through_a_10_nm_film_percent": 20, "width_of_hyperbolic_range_eV": 0.0, "absorption_of_a_small_sphere_in_water_um2_per_um3": {"400 to 700 nm": 11, "700 to 1350 nm": 5.1}, "mean_interband_ε2_from_800_to_2500_nm": 29}, "structure": {"cell": {"a": 3.112, "b": 3.299, "c": 8.56}, "sites": [["Nb", "1a", 0, 0, 0], ["Nb", "2s", 0.5, 0, 0.3051], ["Al", "1g", 0, 0.5, 0.5], ["B", "2r", 0, 0.5, 0.215], ["B", "2t", 0.5, 0.5, 0.1079]], "relaxed_in": "r²SCAN", "starting_structure": "a calculated one from the Open Quantum Materials Database"}, "ground_state": {"method": "r²SCAN", "program": "dft", "energy_above_hull_meV_per_atom": 70, "magnetic_order": "none"}, "notes_on_the_results": {"notes": ["The free electrons' plasma energy is 4.54 eV (5.2 along a, 5.1 along b and 3.0 along c). The plasmon is given for light polarised along a, where the crystal conducts best. That polarisation's ε₁ first rises through zero at 1.32 eV, but with an ε₂ of 16 that is too damped to count as a plasmon. The lowest zero that is sharp, or has little loss, is the plasmon at 21.90 eV.", "Up to 8 eV, the mean ε₂ of the transitions between bands has a local peak of 25 at 1.7 eV. For light polarised along a, the ε₂ of the transitions between bands is already over 1 at 0.3 eV, the lowest energy that is looked at, so no onset is given. A clear window, in which it stays under 1 just above the plasmon, is looked for only where the plasmon lies under 5 eV.", "At 633 nm, depending on the polarisation, it reflects 50% along a, 55% along b and 52% along c, a contrast of 4 points by the unrounded values.", "The absorption of a small sphere of it in water has no strong, clear peak between 0.5 and 5 eV, but rises to 44 μm² per μm³ by 5 eV. The sphere's plasmon needs ε₁ near −3.5 and a small ε₂.", "From 6.03 eV to 7.39 eV, ε₁ is negative for one polarisation and positive for another, and that is the widest of several such stretches. But to count as hyperbolic it has to be larger in size than ε₂ in both, and no such range is 0.05 eV wide. Within that stretch it comes nearest at 6.60 eV, where ε is 1.7 + 9.5i along a, −1.9 + 9.5i along b and 1.4 + 8.6i along c."]}, "run_times": {"this_property": ["r²SCAN single point with independent-particle optics (8 atoms, 704 k-points, 352-point k-mesh for the optics, 73 bands, k·p interpolation between the k-points): 84 s on 4 vCPUs (Intel Xeon)."]}}